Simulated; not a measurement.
{"formula": "SrGa2B2O7", "space_group": "Cmcm", "property": "Raman spectrum", "method": {"name": "harmonic modes at Γ, from force constants, Born charges and Raman tensors by perturbation theory in r²SCAN, with Placzek's formula for a powder's areas at 532 nm and 300 K, off resonance", "program": "The DFT code, with our own scripts for the modes, their symmetries and their areas", "known_error": "In our tests on 40 insulators, half of 110 measured Raman lines were met within 1.4%, and nine in ten within 7%; the line of largest area was the one that is measured strongest in 8 of 10 crystals (whose spectra we took from memory), and no efficiency was set against a measured one."}, "notes": ["Strongest means of largest area. Widths aren't calculated, and a narrow line may stand taller.", "Only a few kinds of bond are examined in naming a mode's motion, so it may also stretch others.", "The remaining notes are on the crystal's structure and ground state.", "The gap in r²SCAN is typically 20 to 30% too narrow, by our tests."], "structure": {"cell": {"a": 11.71, "b": 8.372, "c": 5.702}, "sites": [["Sr", "4c", 0, 0.1835, 0.25], ["Ga", "8g", 0.2091, 0.9157, 0.25], ["B", "8g", 0.1093, 0.5961, 0.25], ["O", "4c", 0, 0.6624, 0.25], ["O", "8e", 0.1298, 0, 0], ["O", "8g", 0.1303, 0.4353, 0.25], ["O", "8g", 0.1996, 0.6965, 0.25]], "relaxed_in": "r²SCAN", "starting_structure": "a measured one from the Crystallography Open Database"}, "values": {"lines_allowed_by_symmetry": 36, "strongest_line_cm-1": 466, "strongest_line_percent_of_area": 44, "strongest_line_efficiency_1e-9_per_cm_per_sr": 76, "total_efficiency_1e-9_per_cm_per_sr": 170, "lines": [{"frequency_cm-1": 69, "symmetry": "B2g", "area_percent_of_strongest": 7, "kinetic_energy_and_motion": "Ga 69%, O 30%"}, {"frequency_cm-1": 85, "symmetry": "B3g", "area_percent_of_strongest": "<1", "kinetic_energy_and_motion": "Sr 59%, O 33%"}, {"frequency_cm-1": 96, "symmetry": "B1g", "area_percent_of_strongest": "<1", "kinetic_energy_and_motion": "Sr 66%, Ga 25%"}, {"frequency_cm-1": 123, "symmetry": "B1g", "area_percent_of_strongest": "<1", "kinetic_energy_and_motion": "Ga 52%, O 32%"}, {"frequency_cm-1": 125, "symmetry": "Ag", "area_percent_of_strongest": "<1", "kinetic_energy_and_motion": "Sr 62%, Ga 28%"}, {"frequency_cm-1": 128, "symmetry": "B3g", "area_percent_of_strongest": "<1", "kinetic_energy_and_motion": "O 51%, Sr 34%"}, {"frequency_cm-1": 133, "symmetry": "B2g", "area_percent_of_strongest": 7, "kinetic_energy_and_motion": "O 84%; turns B₂O₅ groups"}, {"frequency_cm-1": 135, "symmetry": "Ag", "area_percent_of_strongest": 4, "kinetic_energy_and_motion": "Ga 54%, O 32%"}, {"frequency_cm-1": 161, "symmetry": "B1g", "area_percent_of_strongest": "<1", "kinetic_energy_and_motion": "Ga 42%, O 28%, Sr 27%"}, {"frequency_cm-1": 175, "symmetry": "B3g", "area_percent_of_strongest": 6, "kinetic_energy_and_motion": "O 64%, Ga 30%"}, {"frequency_cm-1": 212, "symmetry": "B2g", "area_percent_of_strongest": 14, "kinetic_energy_and_motion": "O 92%; bends B₂O₅ groups"}, {"frequency_cm-1": 213, "symmetry": "Ag", "area_percent_of_strongest": 5, "kinetic_energy_and_motion": "Ga 46%, Sr 32%, O 22%"}, {"frequency_cm-1": 232, "symmetry": "B3g", "area_percent_of_strongest": 6, "kinetic_energy_and_motion": "O 92%; turns B₂O₅ groups"}, {"frequency_cm-1": 283, "symmetry": "B1g", "area_percent_of_strongest": 1, "kinetic_energy_and_motion": "O 54%, Ga 35%"}, {"frequency_cm-1": 317, "symmetry": "B3g", "area_percent_of_strongest": 3, "kinetic_energy_and_motion": "O 51%, Ga 41%"}, {"frequency_cm-1": 318, "symmetry": "B2g", "area_percent_of_strongest": "<1", "kinetic_energy_and_motion": "O 93%"}, {"frequency_cm-1": 328, "symmetry": "Ag", "area_percent_of_strongest": 5, "kinetic_energy_and_motion": "O 55%, Ga 35%"}, {"frequency_cm-1": 348, "symmetry": "B1g", "area_percent_of_strongest": 10, "kinetic_energy_and_motion": "O 88%"}, {"frequency_cm-1": 436, "symmetry": "B1g", "area_percent_of_strongest": 1, "kinetic_energy_and_motion": "O 63%, Ga 19%, B 17%; turns B₂O₅ groups"}, {"frequency_cm-1": 466, "symmetry": "Ag", "area_percent_of_strongest": 100, "kinetic_energy_and_motion": "O 94%"}, {"frequency_cm-1": 497, "symmetry": "Ag", "area_percent_of_strongest": 11, "kinetic_energy_and_motion": "O 77%; bends B₂O₅ groups"}, {"frequency_cm-1": 501, "symmetry": "B3g", "area_percent_of_strongest": "<1", "kinetic_energy_and_motion": "O 80%, Ga 20%; stretches Ga–O"}, {"frequency_cm-1": 550, "symmetry": "Ag", "area_percent_of_strongest": 21, "kinetic_energy_and_motion": "O 80%, Ga 18%; stretches Ga–O"}, {"frequency_cm-1": 573, "symmetry": "B1g", "area_percent_of_strongest": "<1", "kinetic_energy_and_motion": "O 84%; bends B₂O₅ groups"}, {"frequency_cm-1": 632, "symmetry": "B2g", "area_percent_of_strongest": 1, "kinetic_energy_and_motion": "B 57%, O 38%; bends B₂O₅ groups"}, {"frequency_cm-1": 637, "symmetry": "B2g", "area_percent_of_strongest": 1, "kinetic_energy_and_motion": "O 62%, B 30%; stretches Ga–O"}, {"frequency_cm-1": 697, "symmetry": "B3g", "area_percent_of_strongest": 2, "kinetic_energy_and_motion": "B 71%, O 29%; bends B₂O₅ groups"}, {"frequency_cm-1": 713, "symmetry": "B1g", "area_percent_of_strongest": "<1", "kinetic_energy_and_motion": "O 82%; bends B₂O₅ groups"}, {"frequency_cm-1": 720, "symmetry": "Ag", "area_percent_of_strongest": 3, "kinetic_energy_and_motion": "O 95%; bends B₂O₅ groups"}, {"frequency_cm-1": 750, "symmetry": "B1g", "area_percent_of_strongest": "<1", "kinetic_energy_and_motion": "O 95%; stretches Ga–O"}, {"frequency_cm-1": 881, "symmetry": "Ag", "area_percent_of_strongest": 6, "kinetic_energy_and_motion": "O 85%; stretches B–O symmetrically"}, {"frequency_cm-1": 1031, "symmetry": "B1g", "area_percent_of_strongest": "<1", "kinetic_energy_and_motion": "O 95%; stretches B–O"}, {"frequency_cm-1": 1266, "symmetry": "B1g", "area_percent_of_strongest": "<1", "kinetic_energy_and_motion": "B 59%, O 40%; stretches B–O antisymmetrically"}, {"frequency_cm-1": 1314, "symmetry": "Ag", "area_percent_of_strongest": 5, "kinetic_energy_and_motion": "B 77%, O 22%; stretches B–O"}, {"frequency_cm-1": 1386, "symmetry": "Ag", "area_percent_of_strongest": 5, "kinetic_energy_and_motion": "B 71%, O 28%; stretches B–O"}, {"frequency_cm-1": 1398, "symmetry": "B1g", "area_percent_of_strongest": "<1", "kinetic_energy_and_motion": "B 68%, O 32%; stretches B–O antisymmetrically"}], "optical_modes_by_where_symmetry_allows_them": {"Raman": "11Ag + 12B1g + 6B2g + 7B3g", "infrared": "7B1u + 11B2u + 10B3u", "neither Raman nor infrared": "5Au"}, "mean_electronic_permittivity": 3.0}, "ground_state": {"method": "r²SCAN", "program": "dft", "energy_above_hull_meV_per_atom": 5, "magnetic_order": "none"}, "notes_on_the_results": {"notes": ["In the vibration at 466 cm⁻¹, with the largest move of an atom taken as 0.1 Å, the first-order changes of length include +0.01 to +0.02 Å for B–O (1.35 to 1.40 Å long, and changing most at 1.40), +0.02 to +0.08 Å for Ga–O (1.84 to 1.89 Å long, and changing most at 1.84) and −0.04 to −0.03 Å for Sr–O (2.59 to 2.60 Å long).", "For the three strongest lines, the sites with at least 15% of the kinetic energy are: O4 (66%) in the Ag line at 466 cm⁻¹; O2 (69%) and Ga (18%) in the Ag line at 550 cm⁻¹; O3 (63%) and O2 (22%) in the B2g line at 212 cm⁻¹. An element's sites are numbered in the structure's order.", "A separate calculation of its harmonic spectrum, by frozen waves, found no imaginary mode at its own wavevectors."]}, "run_times": {"this_property": ["r²SCAN DFPT Γ-point phonons, permittivity and Born charges with their ground state (24 atoms, 36 k-points, further k-points of its own for the field's response): 41 s on 16 vCPUs (AMD EPYC).", "r²SCAN DFPT Raman tensors and χ⁽²⁾ with their ground state (24 atoms, 3×3×3 k-mesh, 36-point k-mesh for the density and further k-points of its own for the field's response): 2.6 min on 16 vCPUs (AMD EPYC).", "Together these used 53 vCPU-minutes."]}}